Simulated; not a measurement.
{"material": "LaPt₅ on AlGaN₂(000-1)", "family": "contacts to nitride semiconductors", "design": {"semiconductor": "AlGaN2", "face": "(000-1)", "contact": "LaPt5"}, "name": "LaPt₅ on AlGaN₂(000-1)", "semiconductor": "AlGaN2", "semiconductor_face": "(000-1)", "contact": "LaPt5", "contact_structure": "relaxed from COD 1523073", "contact_space_group": "P6/mmm", "spin": "none, so any magnetic order is left out", "terminating_element": null, "segregated_element": null, "method": "Periodic cells of alternating semiconductor and contact, each with two interfaces and its own orientation of the contact, which takes the strain. The learned potential PET-MAD chose each cell's endings and arrangement. Our DFT code then relaxed all but the semiconductor's middle in r²SCAN (PAW, 480 eV). A barrier joins r²SCAN's Fermi level to the bulk's HSE06 band edges through the electrostatic potential in that middle, with spin–orbit coupling in the valence edge. It is the named face's, and the interface energy is the mean of that face's and the opposite one's. The interface energy is against the bulk semiconductor and the strained contact, whose strain energy is the learned potential's, at the chemical potentials given, which are in the middle of any range that is left free, and against the pure element for any added atoms. That with no reservoir has each cell at the potentials that favour it least, of those that the two crystals allow with the difference between the two mixed elements held as given. A relaxation has settled once its forces are under 0.12 eV/Å and the next step promises under 0.03 eV, or once they are under 0.35 eV/Å and two steps have gained under 0.03 eV.", "check_against_measurements": {"summary": "This method failed its comparison with measurements on such contacts. Against published electron barriers of 13 contacts on GaN and AlN, it was 1.16 eV off (root mean square), though studies of n-type and p-type layers differ by more than that among themselves. Within one study, the difference between two contacts was 1.00 eV off, which is worse than the 0.42 eV of predicting none. AlGaN₂, BN, most compounds and interface energies are unchecked. That comparison came before the search was made to favour stoichiometric faces, and a rerun of most of its cases was still worse than predicting none. The calculated gaps of GaN and AlN are 3.15 and 5.61 eV, against a measured 3.43 (Liu et al., MRS Proceedings) and 6.02 (Physical Review B 82, 075208, 2010). So these values are this method's, and aren't known to be a real contact's.", "properties": {}}, "notes": ["with one cell, the barrier is that of the arrangement found, and another search could give a different one", "across this face the ordered alloy is a stack of pure planes, and each face is tried with only three of its four endings, so which parent compound's layer the contact meets, and a surplus of up to a plane, needn't be a preference", "on this polar face the barrier is rough, as the potential's slope in the semiconductor's middle is followed in a straight line to the face", "every interface is clean and at 0 K; the search lets the outer 3 to 4 Å of each crystal mix, which for a reactive metal can take up most or all of the contact, as that may be only 11 Å thick", "the search is short and can miss the lowest arrangement, and the barriers have no image lowering or band bending", "the k-mesh is shifted to leave out the zone's centre, so states at a band's very edge aren't sampled; a negative barrier means that the Fermi level lies in the band, and its size is rough", "VASP supplied the band edges' small steps from the k-mesh to the true extrema, and the spin–orbit shift", "the two mixed elements' chemical potentials differ as the energies of formation of AlN and GaN do, or as nearly as the contact allows", "in choosing the cells, any more or less N than a stoichiometric face has was priced at whichever end of the semiconductor's range of chemical potentials favours it least", "AlGaN₂ is an ordered crystal, which stands for the alloy with equal parts", "the search could add or remove outer atoms, so the element that meets the contact needn't be the one that usually ends this face"], "electron_barrier_eV": 2.98, "hole_barrier_eV": 1.2, "hse06_band_gap_eV": 4.18, "interface_energy_J_per_m2": 1.28, "interface_energy_with_no_reservoir_J_per_m2": 1.28, "values_are": "means over the cells", "cells_without_a_result": 0, "barrier_standard_error_eV": 0.27, "barrier_standard_error_is": "from the 0.27 eV by which such a contact's cells usually scatter", "chemical_potentials_against_the_elements_eV": {"Al": -2.6, "Ga": -0.65, "N": -0.65, "La": -2.51, "Pt": -0.5}, "cells": [{"contact_face": "(0001)", "contact_strains_percent": [0.4, 0.4], "area_angstrom2": 25.7, "formula": "Al15Ga12La4N27Pt20", "electron_barrier_eV": 2.98, "hole_barrier_eV": 1.2, "interface_energy_J_per_m2": 1.28, "rough_electron_barrier_at_the_opposite_face_eV": 1.83, "k_mesh": [6, 6, 1], "largest_force_eV_per_angstrom": 0.023, "relaxation_settled": true, "thickest_mixed_layer_angstrom": 0.0, "contact_atoms": 24, "contact_atoms_over_3.6_angstrom_from_the_semiconductors": 17, "structure_from_the_learned_potential": {"lattice_angstrom": [[4.718, 2.724, 0.0], [-4.718, 2.724, 0.0], [0.0, -1.822, 40.725]], "species": ["La", "Pt", "Pt", "Pt", "Pt", "Pt", "Al", "Al", "Al", "N", "N", "N", "Ga", "Ga", "Ga", "N", "N", "N", "Al", "Al", "Al", "N", "N", "N", "Ga", "Ga", "Ga", "N", "N", "N", "Al", "Al", "Al", "N", "N", "N", "Ga", "Ga", "Ga", "N", "N", "N", "Al", "Al", "Al", "N", "N", "N", "Ga", "Ga", "Ga", "N", "N", "N", "Al", "Al", "Al", "N", "N", "N", "Pt", "Pt", "La", "Pt", "Pt", "Pt", "La", "Pt", "Pt", "Pt", "Pt", "Pt", "La", "Pt", "Pt", "Pt", "Pt", "Pt"], "cartesian_positions_angstrom": [[-1.57, 2.722, -15.447], [1.574, 2.72, -15.009], [-0.008, 5.442, -12.994], [-2.356, 4.074, -12.786], [-0.017, 2.71, -12.787], [2.351, 4.094, -12.786], [0.0, 5.446, -10.532], [1.573, 2.723, -10.512], [-1.572, 2.721, -10.51], [3.144, 3.626, -9.909], [-3.148, 3.633, -9.911], [0.004, 3.63, -9.909], [1.571, 0.908, -7.932], [3.146, 3.629, -7.931], [0.002, 3.632, -7.932], [-1.573, 2.723, -7.282], [0.0, -0.001, -7.279], [1.572, 2.723, -7.278], [-1.572, 2.723, -5.38], [0.001, -0.001, -5.379], [1.574, 2.724, -5.378], [-3.145, 3.631, -4.811], [-1.572, 0.907, -4.811], [-0.0, 3.631, -4.811], [-3.145, 3.632, -2.846], [-1.573, 0.908, -2.846], [0.0, 3.632, -2.846], [-1.573, 2.724, -2.178], [0.0, 0.0, -2.178], [1.573, 2.724, -2.178], [-1.573, 2.724, -0.286], [0.0, 0.0, -0.286], [1.573, 2.724, -0.286], [-3.145, 3.632, 0.286], [-1.573, 0.908, 0.286], [0.0, 3.632, 0.286], [-3.145, 3.632, 2.252], [-1.573, 0.908, 2.252], [0.0, 3.632, 2.252], [-1.573, 2.724, 2.919], [0.0, 0.0, 2.919], [1.573, 2.724, 2.919], [-1.571, 2.724, 4.818], [-0.0, 0.001, 4.818], [1.575, 2.724, 4.818], [-3.146, 3.631, 5.383], [-1.573, 0.909, 5.388], [0.001, 3.632, 5.383], [-3.145, 3.633, 7.349], [0.0, 3.633, 7.349], [-1.572, 0.909, 7.364], [-4.712, 2.722, 8.007], [-1.573, 2.731, 8.007], [1.567, 2.722, 8.007], [-0.013, 0.009, 9.912], [-1.57, 2.706, 9.912], [1.59, 2.733, 9.912], [-3.144, 3.632, 10.433], [0.002, 3.631, 10.434], [-1.571, 0.908, 10.451], [-3.141, 3.627, 12.496], [0.0, 3.636, 12.497], [-1.57, 0.905, 12.85], [-1.566, 3.62, 14.733], [0.793, 2.263, 14.731], [-3.927, 2.262, 14.733], [-1.573, 0.903, 16.988], [-3.14, 3.626, 16.926], [0.004, 3.626, 16.935], [0.786, 2.258, 19.134], [-3.925, 2.258, 19.133], [-1.567, 3.621, 19.133], [-1.574, 0.903, 21.235], [-3.142, 3.626, 21.32], [0.002, 3.626, 21.356], [0.782, 2.274, 23.55], [-3.936, 2.248, 23.549], [-1.554, 3.62, 23.548]]}, "structure_relaxed_in_r2scan": {"lattice_angstrom": [[4.718, 2.724, 0.0], [-4.718, 2.724, 0.0], [0.0, -1.82, 40.769]], "species": ["La", "Pt", "Pt", "Pt", "Pt", "Pt", "Al", "Al", "Al", "N", "N", "N", "Ga", "Ga", "Ga", "N", "N", "N", "Al", "Al", "Al", "N", "N", "N", "Ga", "Ga", "Ga", "N", "N", "N", "Al", "Al", "Al", "N", "N", "N", "Ga", "Ga", "Ga", "N", "N", "N", "Al", "Al", "Al", "N", "N", "N", "Ga", "Ga", "Ga", "N", "N", "N", "Al", "Al", "Al", "N", "N", "N", "Pt", "Pt", "La", "Pt", "Pt", "Pt", "La", "Pt", "Pt", "Pt", "Pt", "Pt", "La", "Pt", "Pt", "Pt", "Pt", "Pt"], "cartesian_positions_angstrom": [[-1.57, 2.725, -15.507], [1.589, 2.725, -15.061], [-0.015, 5.452, -12.903], [-2.363, 4.082, -12.812], [-0.016, 2.722, -12.824], [2.345, 4.1, -12.811], [-0.0, 5.448, -10.484], [1.573, 2.724, -10.52], [-1.573, 2.723, -10.535], [3.142, 3.631, -9.902], [-3.145, 3.635, -9.903], [0.002, 3.63, -9.904], [1.576, 0.911, -7.934], [3.141, 3.634, -7.934], [0.0, 3.627, -7.935], [-1.573, 2.724, -7.277], [-0.0, -0.001, -7.283], [1.573, 2.724, -7.275], [-1.572, 2.724, -5.379], [-0.0, -0.0, -5.381], [1.572, 2.723, -5.378], [-3.145, 3.631, -4.812], [-1.573, 0.908, -4.812], [0.0, 3.632, -4.812], [-3.145, 3.632, -2.846], [-1.573, 0.908, -2.846], [0.0, 3.632, -2.846], [-1.573, 2.724, -2.178], [0.0, 0.0, -2.178], [1.573, 2.724, -2.178], [-1.573, 2.724, -0.286], [0.0, 0.0, -0.286], [1.573, 2.724, -0.286], [-3.145, 3.632, 0.286], [-1.573, 0.908, 0.286], [0.0, 3.632, 0.286], [-3.145, 3.632, 2.252], [-1.573, 0.908, 2.252], [0.0, 3.632, 2.252], [-1.573, 2.724, 2.919], [0.0, 0.0, 2.919], [1.573, 2.724, 2.919], [-1.572, 2.723, 4.817], [0.0, -0.0, 4.817], [1.574, 2.724, 4.817], [-3.145, 3.632, 5.382], [-1.572, 0.908, 5.385], [0.001, 3.632, 5.383], [-3.144, 3.632, 7.348], [0.001, 3.631, 7.349], [-1.571, 0.907, 7.355], [-4.714, 2.722, 8.005], [-1.572, 2.726, 8.005], [1.572, 2.722, 8.005], [-0.008, 0.006, 9.907], [-1.571, 2.712, 9.907], [1.583, 2.73, 9.907], [-3.144, 3.632, 10.442], [0.002, 3.632, 10.438], [-1.572, 0.907, 10.465], [-3.12, 3.632, 12.508], [-0.023, 3.63, 12.505], [-1.574, 0.908, 12.831], [-1.574, 3.632, 14.744], [0.785, 2.269, 14.735], [-3.931, 2.268, 14.734], [-1.58, 0.907, 16.91], [-3.153, 3.631, 16.936], [-0.008, 3.631, 16.934], [0.779, 2.27, 19.12], [-3.943, 2.268, 19.12], [-1.574, 3.627, 19.118], [-1.575, 0.906, 21.168], [-3.146, 3.629, 21.306], [-0.0, 3.629, 21.335], [0.777, 2.279, 23.534], [-3.941, 2.256, 23.534], [-1.556, 3.63, 23.53]]}}], "run_times": ["structure search with the learned potential PET-MAD (78 atoms): 660 s on 16 vCPUs (AMD EPYC).", "r²SCAN relaxation in our DFT code (78 atoms): 202 s on 16 vCPUs (AMD EPYC).", "r²SCAN single point in our DFT code (78 atoms): 270 s on 16 vCPUs (AMD EPYC)."]}